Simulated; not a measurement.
{"formula": "Ni2Rh", "space_group": "P2_1/m", "property": "Bader charges", "method": {"name": "r²SCAN, with Bader's analysis of the density", "program": "our DFT code", "known_error": "In our tests on over 100 crystals, our DFT code's and VASP's mean charges of an element differed by 0.01 e in the median, and by about 0.3 e at most, in perchlorates, where our DFT code's match a calculation with all the electrons."}, "notes": ["A Bader charge is not an oxidation state: in a salt it's usually smaller, and in an alloy it also counts how the atoms share the space.", "Our own script averages the atoms' charges, and gives any maximum of the density on a bond between two like atoms of a non-metal or metalloid to those atoms.", "Electrons between the atoms, as in an electride, count as an atom's unless the density has a maximum there.", "The remaining notes are on the crystal's structure and ground state.", "r²SCAN can give a metal moments that are too large, or that the real one lacks, and can choose the wrong order."], "caution": "The crystal's structure or ground state is in some doubt; see the notes after the results.", "structure": {"cell": {"a": 4.395, "b": 2.591, "c": 6.245, "beta": 90.49}, "sites": [["Ni", "2e", 0.0833, 0.25, 0.1677], ["Ni", "2e", 0.7585, 0.25, 0.5064], ["Rh", "2e", 0.4111, 0.25, 0.8245]], "relaxed_in": "r²SCAN", "starting_structure": "a calculated one from the Alexandria database"}, "values": {"mean_charges_e": {"Ni": 0.12, "Rh": -0.23}, "mean_basin_volumes_Å3": {"Ni": 10.7, "Rh": 14.2}}, "ground_state": {"method": "r²SCAN", "program": "our DFT code", "energy_above_hull_meV_per_atom": 24, "magnetic_order": "ferromagnetic"}, "notes_on_the_results": {"notes": ["The remaining notes are on the crystal's structure and ground state.", "Another structure of this formula, one from Alexandria in space group C2/c, lies 21 meV per atom below the crystal.", "The ground state leaves out spin–orbit coupling, which is strong on Rh, and can change or remove the moments, and with them the order and any gap."]}, "run_times": {"this_property": ["Our DFT code, r²SCAN single point with Bader charges (6 atoms, 1,200 k-points, spin-polarised): 91 s on 16 vCPUs (Intel Xeon)."]}}